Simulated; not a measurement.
{"formula": "RaCo3V2O8(OH)2", "space_group": "R-3m", "property": "a calculation that gave no result", "of": {"calculation": "magnetocrystalline anisotropy", "settings": {"functional": "r2SCAN", "self-consistent": false}}, "method": {"name": "magnetocrystalline anisotropy, for the crystal as relaxed in r²SCAN+U (U = 2.3 eV on Co and 1 eV on V)", "program": "dft"}, "notes": ["The remaining notes are on the crystal's structure and ground state.", "Nearly all the compounds of Ra from which the hull is built are copies of like elements' compounds, so a missing competing phase is likelier than usual.", "In our tests on oxides, the gap in r²SCAN with a U missed measured ones by 0.5 eV on average, and was about as often too wide as too narrow.", "r²SCAN+U can choose the wrong magnetic order, or give one to a crystal that really has none."], "caution": "The crystal's structure or ground state is in some doubt; see the notes after the results.", "structure": {"cell": {"a": 5.927, "c": 21.297}, "sites": [["Ra", "3a", 0, 0, 0], ["Co", "9d", 0.5, 0, 0.5], ["V", "6c", 0, 0, 0.415], ["O", "6c", 0, 0, 0.213], ["O", "6c", 0, 0, 0.3366], ["O", "18h", 0.1612, 0.8388, 0.5595], ["H", "6c", 0, 0, 0.2594]], "relaxed_in": "r²SCAN+U (U = 2.3 eV on Co and 1 eV on V)", "starting_structure": "a guess, made by putting other elements into another crystal's structure, with its cell estimated from like compounds, by learned potentials and a fit to DFT's volumes"}, "ground_state": {"method": "r²SCAN+U", "program": "dft", "energy_above_hull_meV_per_atom": 0, "magnetic_order": "ferrimagnetic", "kind_of_order_is_decided_in_this_method": false}, "notes_on_the_results": {"notes": ["The anisotropy is not settled, since the spins' response to spin–orbit coupling comes out unstable. An unstable response may be the method's fault, or the calculated collinear order may be no minimum.", "The remaining notes are on the crystal's structure and ground state.", "The magnetic order is undecided, since most of the net moment is that of Co spins, alone or in chains or layers, on which the other spins' couplings largely cancel, and no order was obtained that differs only in that these alternate."]}, "run_times": {"this_calculation": ["r²SCAN single point with force-theorem magnetic anisotropy, stopped by an error, 3 runs (18 atoms, 48 k-points, spin-polarised): 52 to 89 s each on 16 vCPUs (Intel Xeon), summing to 3.5 min."]}}